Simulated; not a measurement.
{"formula": "TiSnF6", "space_group": "Fm-3m", "property": "effective masses", "method": {"name": "r²SCAN without spin–orbit coupling or phonons, as the bare bands' conductivity masses, averaged over each edge's carriers at 300 K", "program": "The DFT code and BoltzTraP2 26.3.1"}, "notes": ["The distance to the next band is the least at one k-point, among the states within 0.1 eV of the edge.", "The remaining notes are on the crystal's structure and ground state.", "The gap of a halide in r²SCAN is typically 25 to 35% too narrow, by our tests."], "caution": "Some of these results are doubtful; see the notes after them.", "values": {"electron_mass_mₑ": 23, "electron_density_of_states_mass_mₑ": 26, "effective_density_of_conduction_states_at_300_K_per_cm3": 3.3e+21, "conduction_bottom_at": "L", "distance_to_the_next_conduction_band_eV": 0.0, "hole_mass_mₑ": 0.74, "hole_density_of_states_mass_mₑ": 1.8, "effective_density_of_valence_states_at_300_K_per_cm3": 6.2e+19, "valence_top_at": "L", "distance_to_the_next_valence_band_eV": 2.69}, "structure": {"cell": {"a": 8.523}, "sites": [["Ti", "4a", 0, 0, 0], ["Sn", "4b", 0.5, 0.5, 0.5], ["F", "24e", 0.22, 0, 0]], "relaxed_in": "r²SCAN", "starting_structure": "a calculated one, made by putting other elements into a structure from the Materials Project or the Crystallography Open Database and relaxing it with the learned potential PET-OMat"}, "ground_state": {"method": "r²SCAN", "program": "dft", "energy_above_hull_meV_per_atom": 49, "magnetic_order": "none"}, "notes_on_the_results": {"notes": ["The remaining notes are on the crystal's structure and ground state.", "The crystal lies 49 meV per atom above another structure of this formula, one from our own calculations in space group P-1."], "on_the_method": {"known_error": "We have no test on bands as narrow as its electrons', whose masses depend strongly on the functional, and whose real carriers often hop as small polarons, while in our tests the holes' masses of nine semiconductors were 13% off HSE06's."}}, "run_times": {"this_property": ["r²SCAN single point with band energies, 3 runs (8 atoms, 4×4×4 k-mesh): from 7 s (bands at 20 k-points) to 9 s (bands at 83 k-points) on 4 vCPUs (AMD EPYC), summing to 24 s.", "r²SCAN single point with band energies, 2 runs (8 atoms, 4×4×4 k-mesh, bands at 320 k-points): 7 to 9 s each on 16 vCPUs (AMD EPYC).", "BoltzTraP2, band interpolation and Boltzmann transport (8 atoms, 4 bands, 164 irreducible k-points): 6 s on 4 vCPUs (Intel Xeon).", "Together these used 6.3 vCPU-minutes."]}}